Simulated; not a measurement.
{"material": "amorphous SiO₂/largely crystalline HfO₂ with an oxide layer of 50% Be and 50% Zr", "family": "dipole layers between amorphous silica and largely crystalline hafnia", "design": {"dopant": "Zr", "codopant": "Be", "share": 50}, "added_cations_1e14_per_cm2": {"Be": 3.63, "Zr": 3.63}, "method": "Learned potentials made this structure. NEP89 quenched the two films, and PET-MAD relaxed them, and then, with every mass set to 25 u, melted the middle of the stack at 5000 K, held it at 3200 K for 4.5 ps, cooled it to 1400 K in 9 ps and then to 100 K, and relaxed it. r²SCAN at 500 eV (PAW, Γ point, dipole correction) then relaxed it for up to 12 steps, towards 0.12 eV/Å. Atoms tagged 0 stayed where the potentials put them, and those tagged 2 moved as one body. The undoped stacks' and crystalline oxides' values were calculated beforehand in the DFT code, with the same PAW files. A threshold shift is the vacuum step of a blank, which is the same stack with a layer of HfO₂, less this stack's.", "check_against_measurements": "This method missed its check: for six elements, differences between mean shifts were 0.32 V off, where 0.25 was allowed and predicting no change gives 0.44. That supports a large change's direction, and not its size. The other quantities are unchecked. No measured shift was compared for Be. No measured shift was compared for Zr.", "limits": "There is no silicon channel, gate metal or fixed charge, and the layer was put at the interface by hand. The potentials have no explicit long-range electrostatics. PET-MAD's energies favour large dipoles more than r²SCAN's do, so it probably exaggerates differences between layers. The slab's free faces can set its gap. The melt's height is fixed by an assumed volume for each oxide, which the added thickness mostly repeats.", "note": "This is one small glass. Its step scatters from glass to glass by 0.6 to 1.2 V, depending on the layer, so only the mean of many is a prediction. A state's shares are as the DFT code divides it among the atoms, and another division would give other shares.", "zero_of_the_shifts": "The blank only adds HfO₂ to HfO₂, which should shift nothing, yet its vacuum step lies 0.26 ± 0.05 V from that of the stack with no layer, for an unknown cause. So the zero of these shifts is unsure by about that much, and those from the blank were mostly more negative than the measured ones.", "threshold_shift_of_all_cells_V": {"mean": 0.034, "standard_error": 0.067, "cells": 128, "mean_from_the_stack_with_no_layer": 0.299}, "r2SCAN": {"vacuum_step_hafnia_less_silica_eV": -0.986, "slab_gap_eV": 4.27, "highest_filled_state_shares": {"O": 0.95, "Si": 0.0, "Hf": 0.05, "Be": 0.0, "Zr": 0.0}, "lowest_empty_state_shares": {"O": 0.36, "Si": 0.0, "Hf": 0.56, "Be": 0.0, "Zr": 0.07}, "threshold_shift_V": -0.868, "largest_force_left_eV_per_angstrom": 0.1, "dopants": {"Be": {"effective_coordination_number": 3.19, "oxygen_bond_angstrom": 1.568, "share_of_its_oxygens_on_Si": 0.25, "share_of_its_oxygens_on_Hf": 0.83}, "Zr": {"effective_coordination_number": 5.05, "oxygen_bond_angstrom": 2.07, "share_of_its_oxygens_on_Si": 0.4, "share_of_its_oxygens_on_Hf": 0.7}}, "Si_O_Si_bridges": 39, "oxygens_on_one_Si": 18, "O_O_bonds": 0}, "structure_from_the_learned_potentials": {"cell_angstrom": [10.5, 10.5, 28.0], "elements": "O O O O O O O O O O Si O O Si O Si O Si Si Si O O Si O Si Si O O O O O O O O O Si Si Si Si O O O O Si Si Si Si O O O O O O Si O Si Si Si O Si Si O O O Si O O O O O O O Hf O O Hf O O O Hf Hf O Hf O Hf Hf Hf Hf O Hf O O Hf O O O Hf Hf Hf O O O O O O O O O O O O Hf Hf O Hf Hf O O O Hf O O Hf O O O O O Hf O O O O O O Hf O O Hf O O O O Hf O O Be O O Zr O Be O O Zr Be O O O Be O Zr O Zr", "tags": "00000010100110011001011100111000000101111111001101010010101110101011111111121122221111221121212211222221111222121122121111112121212212212211222211111111111111111111", "positions_angstrom": [[5.554, 1.892, 6.003], [6.562, 4.452, 5.495], [10.26, 9.547, 7.441], [0.335, 1.472, 8.56], [4.855, 10.169, 7.368], [3.696, 0.195, 5.027], [7.94, 1.922, 11.576], [0.95, 10.071, 5.114], [10.473, 8.474, 12.342], [6.982, 8.707, 7.469], [5.445, 3.518, 6.298], [3.745, 6.521, 14.216], [4.796, 1.023, 10.852], [2.313, 3.588, 5.931], [0.058, 5.784, 7.706], [3.424, 7.567, 9.402], [2.594, 4.704, 12.183], [0.138, 5.9, 6.092], [1.889, 1.726, 8.163], [3.891, 9.194, 17.085], [4.656, 7.613, 8.273], [1.883, 7.259, 8.924], [9.968, 6.058, 15.739], [8.276, 4.04, 9.403], [2.177, 0.62, 5.487], [10.296, 10.442, 8.769], [5.677, 4.663, 12.531], [2.516, 1.969, 11.785], [7.877, 9.8, 11.63], [8.821, 9.131, 5.41], [3.919, 3.954, 5.84], [5.776, 3.847, 7.887], [0.394, 7.495, 5.742], [2.238, 0.575, 7.096], [6.264, 9.827, 5.227], [4.744, 9.901, 10.72], [7.304, 8.705, 5.855], [3.615, 2.079, 10.613], [0.828, 5.994, 9.105], [0.127, 6.977, 14.575], [8.874, 0.286, 9.492], [6.245, 5.469, 9.96], [3.48, 9.041, 10.113], [3.083, 4.898, 10.64], [7.601, 5.665, 5.938], [6.919, 4.729, 8.691], [8.691, 0.568, 11.099], [3.543, 0.655, 14.719], [7.612, 5.646, 7.56], [3.759, 6.357, 10.448], [9.173, 5.46, 5.491], [10.22, 0.582, 11.836], [2.057, 3.175, 7.479], [10.387, 9.056, 5.898], [0.687, 9.669, 9.963], [5.102, 0.3, 5.884], [6.583, 5.622, 11.562], [5.566, 8.991, 8.234], [1.827, 4.804, 9.62], [0.71, 9.752, 11.618], [9.193, 4.633, 10.643], [7.103, 7.134, 5.401], [6.431, 7.139, 12.001], [1.957, 2.213, 5.065], [9.962, 8.308, 13.877], [1.336, 4.87, 5.581], [5.932, 9.492, 9.712], [10.263, 3.673, 11.414], [4.058, 3.616, 10.369], [10.082, 5.946, 10.156], [2.924, 1.494, 9.313], [4.963, 9.462, 12.253], [1.242, 3.07, 15.857], [4.661, 0.141, 17.175], [8.389, 7.122, 19.188], [1.224, 7.24, 21.44], [4.056, 4.479, 18.497], [5.354, 2.374, 13.956], [8.223, 5.875, 22.916], [9.974, 4.575, 22.545], [4.726, 1.991, 21.444], [4.726, 5.872, 22.913], [7.556, 4.068, 16.672], [8.189, 1.628, 19.266], [6.898, 8.781, 12.958], [8.825, 8.678, 17.729], [6.472, 9.824, 22.542], [6.476, 4.579, 22.543], [6.218, 5.455, 17.43], [6.402, 0.803, 18.664], [6.472, 8.352, 21.151], [1.208, 1.925, 19.317], [1.223, 1.99, 21.445], [10.271, 9.646, 14.778], [1.222, 8.68, 22.966], [8.222, 0.622, 22.92], [4.12, 4.67, 13.823], [10.029, 1.005, 18.664], [9.972, 9.826, 22.543], [2.975, 3.101, 21.159], [9.974, 3.102, 21.157], [8.221, 8.681, 22.963], [4.727, 3.432, 22.97], [7.062, 9.356, 18.671], [10.486, 1.84, 16.861], [4.651, 7.091, 19.37], [4.831, 4.117, 15.729], [4.72, 0.622, 22.915], [9.974, 8.351, 21.153], [2.974, 8.353, 21.153], [3.417, 6.159, 16.826], [8.223, 7.24, 21.438], [2.927, 6.181, 18.762], [3.132, 8.638, 15.693], [4.723, 7.24, 21.439], [2.975, 4.575, 22.546], [2.809, 8.844, 18.213], [1.224, 5.871, 22.914], [0.272, 2.18, 14.28], [6.397, 7.177, 18.453], [8.395, 8.03, 13.951], [1.436, 4.644, 18.79], [10.136, 5.606, 18.841], [1.164, 7.223, 19.285], [8.225, 3.432, 22.97], [4.697, 1.843, 19.322], [9.971, 5.823, 20.958], [8.695, 0.099, 17.06], [8.224, 1.989, 21.445], [5.658, 8.921, 14.605], [1.223, 3.429, 22.973], [2.966, 0.574, 20.959], [8.884, 4.28, 18.108], [2.974, 5.824, 20.959], [9.969, 0.573, 20.96], [2.994, 2.871, 18.881], [4.723, 8.68, 22.966], [6.471, 0.574, 20.959], [7.212, 2.329, 13.394], [0.118, 9.571, 18.502], [1.221, 0.621, 22.918], [6.475, 5.824, 20.956], [6.476, 3.102, 21.156], [2.972, 9.827, 22.544], [6.386, 2.194, 17.08], [7.482, 7.838, 16.583], [4.646, 5.01, 17.04], [10.044, 6.923, 17.172], [2.887, 2.453, 16.922], [4.669, 1.949, 15.831], [2.116, 9.788, 12.445], [3.371, 7.045, 15.578], [8.185, 2.854, 15.065], [8.114, 5.073, 11.789], [3.596, 9.502, 13.827], [1.377, 8.696, 18.678], [0.51, 4.847, 16.032], [7.716, 0.534, 14.049], [2.484, 3.5, 14.326], [6.195, 8.347, 15.896], [5.169, 8.164, 17.078], [1.19, 3.055, 12.641], [8.502, 5.442, 15.561], [9.328, 0.857, 15.25]]}, "structure_after_r2SCAN": {"cell_angstrom": [10.5, 10.5, 28.0], "elements": "O O O O O O O O O O Si O O Si O Si O Si Si Si O O Si O Si Si O O O O O O O O O Si Si Si Si O O O O Si Si Si Si O O O O O O Si O Si Si Si O Si Si O O O Si O O O O O O O Hf O O Hf O O O Hf Hf O Hf O Hf Hf Hf Hf O Hf O O Hf O O O Hf Hf Hf O O O O O O O O O O O O Hf Hf O Hf Hf O O O Hf O O Hf O O O O O Hf O O O O O O Hf O O Hf O O O O Hf O O Be O O Zr O Be O O Zr Be O O O Be O Zr O Zr", "tags": "00000010100110011001011100111000000101111111001101010010101110101011111111121122221111221121212211222221111222121122121111112121212212212211222211111111111111111111", "positions_angstrom": [[5.554, 1.892, 6.003], [6.562, 4.452, 5.495], [10.26, 9.547, 7.441], [0.335, 1.472, 8.56], [4.855, 10.169, 7.368], [3.696, 0.195, 5.027], [7.809, 1.97, 11.549], [0.95, 10.071, 5.114], [10.258, 8.538, 12.365], [6.982, 8.707, 7.469], [5.445, 3.518, 6.298], [3.634, 6.444, 14.203], [4.784, 1.062, 10.832], [2.313, 3.588, 5.931], [0.058, 5.784, 7.706], [3.406, 7.576, 9.382], [2.516, 4.676, 12.156], [0.138, 5.9, 6.092], [1.889, 1.726, 8.163], [3.443, 9.191, 16.998], [4.656, 7.613, 8.273], [1.874, 7.269, 8.891], [9.557, 6.15, 15.693], [8.275, 4.064, 9.403], [2.177, 0.62, 5.487], [10.296, 10.442, 8.769], [5.708, 4.608, 12.56], [2.484, 1.953, 11.8], [7.778, 9.851, 11.632], [8.821, 9.131, 5.41], [3.919, 3.954, 5.84], [5.776, 3.847, 7.887], [0.394, 7.495, 5.742], [2.238, 0.575, 7.096], [6.264, 9.827, 5.227], [4.677, 9.94, 10.667], [7.304, 8.705, 5.855], [3.573, 2.099, 10.63], [0.818, 6.014, 9.096], [-0.168, 7.105, 14.623], [8.851, 0.312, 9.476], [6.227, 5.459, 9.969], [3.431, 9.076, 10.041], [3.031, 4.907, 10.631], [7.601, 5.665, 5.938], [6.919, 4.729, 8.691], [8.581, 0.623, 11.07], [3.278, 0.672, 14.631], [7.612, 5.646, 7.56], [3.706, 6.374, 10.457], [9.173, 5.46, 5.491], [10.127, 0.643, 11.797], [2.057, 3.175, 7.479], [10.387, 9.056, 5.898], [0.61, 9.635, 9.97], [5.102, 0.3, 5.884], [6.558, 5.641, 11.577], [5.566, 8.991, 8.234], [1.8, 4.807, 9.59], [0.549, 9.759, 11.611], [9.178, 4.697, 10.63], [7.103, 7.134, 5.401], [6.336, 7.153, 12.021], [1.957, 2.213, 5.065], [9.729, 8.448, 13.901], [1.336, 4.87, 5.581], [5.901, 9.509, 9.714], [10.224, 3.692, 11.362], [4.023, 3.632, 10.38], [10.08, 6.002, 10.152], [2.907, 1.495, 9.324], [4.809, 9.491, 12.2], [0.843, 3.16, 15.796], [4.154, 0.161, 17.146], [7.915, 7.192, 19.165], [0.719, 7.311, 21.388], [3.582, 4.566, 18.493], [4.978, 2.509, 13.922], [7.719, 5.946, 22.864], [9.469, 4.646, 22.493], [4.222, 2.062, 21.391], [4.222, 5.943, 22.86], [7.082, 4.171, 16.558], [7.711, 1.688, 19.207], [6.713, 8.862, 12.938], [8.366, 8.752, 17.7], [5.967, 9.895, 22.49], [5.972, 4.65, 22.491], [5.778, 5.521, 17.442], [5.922, 0.874, 18.635], [5.968, 8.422, 21.098], [0.711, 2.017, 19.265], [0.718, 2.06, 21.392], [10.028, 9.832, 14.718], [0.718, 8.751, 22.913], [7.717, 0.693, 22.867], [3.969, 4.59, 13.776], [9.558, 1.091, 18.583], [9.467, 9.897, 22.491], [2.47, 3.172, 21.106], [9.469, 3.172, 21.105], [7.716, 8.752, 22.91], [4.223, 3.502, 22.917], [6.615, 9.445, 18.615], [10.039, 1.963, 16.796], [4.163, 7.18, 19.321], [4.537, 4.14, 15.766], [4.216, 0.693, 22.863], [9.469, 8.422, 21.101], [2.469, 8.423, 21.101], [3.008, 6.175, 16.758], [7.719, 7.31, 21.386], [2.448, 6.283, 18.679], [2.793, 8.62, 15.56], [4.218, 7.311, 21.386], [2.47, 4.646, 22.493], [2.317, 8.769, 18.068], [0.72, 5.942, 22.861], [-0.046, 2.254, 14.219], [5.936, 7.236, 18.446], [8.159, 8.193, 14.036], [0.953, 4.725, 18.71], [9.645, 5.659, 18.798], [0.662, 7.29, 19.242], [7.72, 3.503, 22.917], [4.209, 1.926, 19.266], [9.466, 5.894, 20.905], [8.297, 0.148, 16.956], [7.719, 2.06, 21.392], [5.395, 8.963, 14.561], [0.718, 3.5, 22.92], [2.462, 0.644, 20.906], [8.394, 4.355, 18.012], [2.469, 5.895, 20.906], [9.465, 0.644, 20.907], [2.509, 2.958, 18.838], [4.219, 8.751, 22.914], [5.966, 0.645, 20.906], [6.843, 2.444, 13.27], [-0.325, 9.658, 18.454], [0.716, 0.692, 22.865], [5.971, 5.894, 20.903], [5.972, 3.173, 21.103], [2.468, 9.898, 22.491], [5.976, 2.193, 17.019], [7.064, 7.858, 16.577], [4.226, 5.063, 17.045], [9.587, 6.975, 17.147], [2.466, 2.507, 16.885], [4.249, 1.985, 15.818], [1.965, 9.759, 12.384], [3.078, 7.016, 15.484], [7.771, 2.947, 14.949], [8.118, 5.177, 11.771], [3.418, 9.506, 13.766], [0.888, 8.729, 18.592], [0.085, 4.919, 15.94], [7.326, 0.63, 13.961], [2.218, 3.527, 14.332], [5.813, 8.37, 15.876], [4.749, 8.204, 17.024], [1.056, 2.975, 12.612], [8.083, 5.537, 15.48], [8.934, 0.961, 15.179]]}, "run_times": ["melt and quench of 2 cells with the learned potential PET-MAD, 64 runs (164 atoms): 2,131 to 5,766 s each on 4 vCPUs (AMD EPYC, Intel Xeon).", "r²SCAN relaxation, 128 runs (164 atoms): 101 to 643 s each on 16 vCPUs (AMD EPYC, Intel Xeon).", "HSE06 single point, 4 runs (164 atoms): 531 to 794 s each on 16 vCPUs (AMD EPYC, Intel Xeon)."]}